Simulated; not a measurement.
{"formula": "Tl3Mg2SnCl9", "space_group": "P-3m1", "property": "electric field gradients and quadrupole couplings", "method": {"name": "r²SCAN+rVV10", "program": "dft", "known_error": "In our tests on 74 crystals, 83 quadrupole couplings of various elements lay typically 10% from the measured ones, and within 25% four times in five, though small ones can be far off."}, "notes": ["The gradients are for atoms at rest. Vzz is the tensor's principal value of largest size. A coupling is the size of eQVzz/h, for the isotope's tabulated quadrupole moment Q (Stone, IAEA, INDC(NDS)-0833, 2021). A site's number counts its element's sites in the structure's order.", "Spin–orbit coupling is left out, which can move the gradients at and beside Tl and Sn. In our tests it moved some heavy elements' by next to nothing, and Bi's in Bi₂Se₃ by over half.", "We haven't compared a gradient at Tl1 and Tl2 with measurement, so the known error doesn't cover it.", "The remaining notes are on the crystal's structure and ground state.", "Without spin–orbit coupling, the gap in r²SCAN+rVV10 of a halide of Tl or Pb is typically about 10% too narrow.", "With spin–orbit coupling a gap in r²SCAN+rVV10 is usually too narrow, so it needn't be nearer the real one than the gap without."], "values": {"sites": {"Tl1": {"Vzz_1e21_V_per_m2": -1.66, "asymmetry": 0.0}, "Tl2": {"Vzz_1e21_V_per_m2": 1.11, "asymmetry": 0.0}, "Mg": {"Vzz_1e21_V_per_m2": 0.106, "asymmetry": 0.0, "isotope": "25Mg", "quadrupole_coupling_size_MHz": 0.51, "highest_NQR_line_MHz": 0.153}, "Sn": {"Vzz_1e21_V_per_m2": -2.29, "asymmetry": 0.0}, "Cl1": {"Vzz_1e21_V_per_m2": 6.42, "asymmetry": 0.35, "Vzz_axis": "towards a neighbouring Mg", "isotope": "35Cl", "quadrupole_coupling_size_MHz": 12.7, "highest_NQR_line_MHz": 6.47}, "Cl2": {"Vzz_1e21_V_per_m2": 7.59, "asymmetry": 0.22, "Vzz_axis": "towards a neighbouring Mg", "isotope": "35Cl", "quadrupole_coupling_size_MHz": 15.0, "highest_NQR_line_MHz": 7.56}}}, "structure": {"cell": {"a": 7.138, "c": 9.164}, "sites": [["Tl", "1a", 0, 0, 0], ["Tl", "2d", "1/3", "2/3", 0.2919], ["Mg", "2d", "1/3", "2/3", 0.8432], ["Sn", "1b", 0, 0, 0.5], ["Cl", "3e", 0.5, 0, 0], ["Cl", "6i", 0.171, 0.829, 0.6923]], "relaxed_in": "r²SCAN+rVV10", "starting_structure": "a calculated one from the Alexandria database"}, "ground_state": {"method": "r²SCAN+rVV10", "program": "dft", "energy_above_hull_meV_per_atom": 54, "magnetic_order": "none"}, "notes_on_the_results": {"notes": ["By Löwdin's projections, Cl1's p orbital along the axis of Vzz holds 1.87 electrons, and the two across it 1.89 each on average; Cl2's p orbital along the axis of Vzz holds 1.78 electrons, and the two across it 1.90 each on average. These counts move charge from anions to cations, so they compare only between sites with like neighbours, and to about 0.03 electron. In our tests an imbalance of under 0.2 electron followed the gradient poorly."]}, "run_times": {"this_property": ["r²SCAN+rVV10 single point with electric field gradients (15 atoms, 108 k-points): 31 s on 4 vCPUs (Intel Xeon).", "r²SCAN+rVV10 single point (15 atoms, 108 k-points): 38 s on 4 vCPUs (Intel Xeon).", "Together these used 4.6 vCPU-minutes."]}}